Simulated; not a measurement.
{"formula": "Ba5Sn2Sb6", "space_group": "Pbam", "property": "relaxed structure and formation energy", "method": {"name": "r²SCAN+rVV10", "program": "dft"}, "notes": ["A learned potential took the relaxation's first steps, and DFT finished it. No distortion of lower symmetry was looked for, except any that an order of spins or orbitals brings, so the crystal may be unstable against one.", "The hull is built from a list of measured and predicted phases of these elements, in the same method. Most of those were relaxed by a learned potential and then loosely by DFT, which in a few left the potential's cell as it was.", "A label such as Ba1 counts that element's sites, in the structure's order.", "The formation energy is relative to bcc Ba, grey Sn and rhombohedral Sb.", "Our list of phases has no other structure of this formula, so none was compared."], "caution": "Some of these results are doubtful; see the notes after them.", "structure": {"cell": {"a": 13.806, "b": 15.577, "c": 4.654}, "sites": [["Ba", "2a", 0, 0, 0], ["Ba", "4g", 0.1231, 0.2428, 0], ["Ba", "4g", 0.1297, 0.5687, 0], ["Sn", "4h", 0.216, 0.8968, 0.5], ["Sb", "4g", 0.1342, 0.8067, 0], ["Sb", "4h", 0.078, 0.4014, 0.5], ["Sb", "4h", 0.1728, 0.0759, 0.5]], "relaxed_in": "r²SCAN+rVV10", "before_relaxation": {"source": "a guess, made by putting other elements into another crystal's structure, and relaxing or resizing it with learned potentials", "space_group": "Pbam", "cell": {"a": 13.883, "b": 15.632, "c": 4.7}, "sites": [["Ba", "2a", 0, 0, 0], ["Ba", "4g", 0.1218, 0.2427, 0], ["Ba", "4g", 0.1312, 0.5678, 0], ["Sn", "4h", 0.2155, 0.8962, 0.5], ["Sb", "4g", 0.1358, 0.8081, 0], ["Sb", "4h", 0.0786, 0.4011, 0.5], ["Sb", "4h", 0.1718, 0.0754, 0.5]]}}, "values": {"formation_energy_eV_per_atom": -0.99, "energy_above_hull_meV_per_atom": 0, "cohesive_energy_eV_per_atom": 3.67, "band_gap_eV": 0.09, "gap_is_direct": false, "least_direct_gap_eV": 0.11, "density_g_per_cm3": 5.49, "volume_Å3_per_atom": 38.49, "magnetic_order": "none", "formation_energy_with_spin_orbit_eV_per_atom": -0.993, "band_gap_with_spin_orbit_eV": 0.0, "states_at_fermi_level_with_spin_orbit_per_eV_per_atom": 0.013, "dimensions_of_bonding": 3, "is_polar": false, "nearest_neighbours_Å": {"Sn–Sb": 2.85, "Ba–Sb": 3.45}, "neighbours": {"Ba1": "6 Sb at 3.54 Å, 4 Sn at 4.11 Å and 2 Ba at 4.15 Å", "Ba2": "6 Sb at 3.45 to 3.63 Å, 2 Sn at 4.01 Å and 1 Ba at 4.15 Å", "Ba3": "7 Sb at 3.56 to 3.72 Å", "Sn": "4 Sb (2 at 2.85 and 2 at 2.94 Å) and 6 Ba (2 at 4.01, 2 at 4.11 and 2 at 4.14 Å)", "Sb1": "2 Sn at 2.94 Å (104° apart) and 4 Ba at 3.50 to 3.71 Å", "Sb2 and Sb3": "1 Sn at 2.85 Å and 6 Ba at 3.45 to 3.72 Å"}, "shortest_distances_of_other_pairs_Å": {"Sb–Sb": 3.75}, "lowest_mixture_of_other_formulas": [{"formula": "Ba2Sb3", "space_group": "P2_1/c", "share_of_atoms": 0.769, "formation_energy_eV_per_atom": -1.057, "structure_is_from": "the Materials Project"}, {"formula": "BaSn2", "space_group": "P-3m1", "share_of_atoms": 0.231, "formation_energy_eV_per_atom": -0.726, "structure_is_from": "the Materials Project"}], "energy_above_that_mixture_meV_per_atom": -10}, "notes_on_the_results": {"notes": ["The values with spin–orbit coupling rest on a further run, with no atom moved. All the others leave it out. The states at the Fermi level that it has with the coupling are averaged over about 0.1 eV, and the mesh of k-points doesn't resolve so few.", "With a gap as narrow as this crystal's, r²SCAN+rVV10 can put the wrong valley lowest, as it does in Ge.", "The relaxed crystal is itself among the listed phases, one built by analogy with a form of Sr₅Sn₂As₆.", "No moments survive from a start with parallel spins.", "The band gap is indirect, from a point near k = (0, 0.38, 0) to Γ. At their nearest, the two edges' k-points lie 0.15 Å⁻¹ apart. The least direct gap lies at Γ. Here k is in the reciprocal axes of the conventional cell.", "With spin–orbit coupling any gap is at most 0.02 eV.", "In r²SCAN+rVV10, a gap as narrow as this crystal's is often half the real one, or less."], "on_the_method": {"known_error": "On compounds with a large volume per atom in our tests, it missed measured formation enthalpies by 0.06 eV per atom and volumes by 1.7% on average. Its competing phases and elements may have used any of our builds. Put on one zero, their energies agreed within 0.13 meV per atom in nine of ten, but about one magnetic run in fifty ended in another state."}}, "run_times": {"relaxation_and_ground_state": ["The learned potential PET-MAD, first guess at the structure, which DFT may not use (26 atoms): 15 s on 4 vCPUs (AMD EPYC).", "r²SCAN+rVV10 single point, 4 runs (26 atoms): from 16 s (40 k-points, light settings) to 40 s (32 k-points) on 16 vCPUs (Intel Xeon), summing to 95 s.", "r²SCAN+rVV10 relaxation, 2 runs (26 atoms): 29 s (96 k-points, 2 steps) and 54 s (40 k-points, 7 steps) on 16 vCPUs (Intel Xeon).", "r²SCAN+rVV10 single point with band energies, 3 runs (26 atoms, 60 k-points): from 15 s (bands at 8 k-points) to 52 s (bands at 65 k-points) on 16 vCPUs, summing to 1.9 min.", "r²SCAN+rVV10+SOC single point with band energies (26 atoms, 32 k-points, bands at 12 k-points): 89 s on 16 vCPUs (Intel Xeon).", "r²SCAN+rVV10+SOC single point with density of states (26 atoms, 24 k-points, 192-point k-mesh for the density of states): 29 min on 16 vCPUs (Intel Xeon).", "Together these used 9.5 vCPU-hours."]}}